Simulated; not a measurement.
{"step": "CNCO* → CN* + CO*", "face": "Co(0001)", "about": "Part of a network of reactions for the thermal atomic layer deposition of Co on itself. The slab was cut from the crystal at rev-vdW-DF2's lattice (a = 2.478, c = 4.003 Å), and is 6.0 Å thick, with its lowest 50% of atoms held. It's a magnet in rev-vdW-DF2, with up to 1.7 μB on an atom, and the learned potentials that proposed its structures take no spin. In rev-vdW-DF2's tests of this slab with Cl, CO and an adatom, a finer k-mesh than the energies' moved an energy of adsorption by up to 0.02 eV (1.2%), a wider cell (where the site was the same) by 0.01 eV (0.7%), and more held layers by 0.02 eV (0.9%), where the percentages are of those energies' mean size. r²SCAN+rVV10 makes the clean slab a stronger magnet than rev-vdW-DF2 does (1.80 μB an atom against 1.67), and can stand apart on it: counted from CH₄ and H₂, it puts a C atom 0.67 eV higher, against at most 0.13 on the pure metals without spin.", "method": "Plane-wave PAW DFT in our DFT code. rev-vdW-DF2 made the structures and vibrations, from starts that learned potentials proposed, and r²SCAN+rVV10, optB88-vdW and RPBE are single points on those structures. optB88-vdW is close kin to rev-vdW-DF2, so their agreement shows little, and RPBE has no dispersion, so it binds large fragments too weakly. A star marks what is adsorbed. Each fragment is alone in its cell on a clean face, where a film that grows is crowded and rough. Energies are electronic, with no zero-point energy unless they say so. The slab is Co64, with its lowest 32 atoms held, in a cell of 0.85 nm² by 22.5 Å, with a dipole correction. Its k-mesh is 2×2 shifted for structures and 3×3 shifted for energies, which are extrapolated from a Gaussian smearing of 0.2 eV. Each energy had a search for lower electronic states. rev-vdW-DF2's also tested for a magnet, and the other methods have spin only where it found one. Wavenumbers are with the slab held still, so by the reduced mass the stretch of a bond to one of its atoms is too low, by up to about half where that atom is much the lighter. Reactants and products are each at their lowest found, and apart, from runs that aren't among those timed here. Atoms count as bonded within 1.22 times the sum of their covalent radii plus 0.1 Å, and hollows of different stacking aren't told apart.", "search": "The learned potential PET-MAD began 18 scans and 40 guesses with the bonds half made, and refined the lowest, which it also tried at 24 other places. Another learned potential climbed from 32 copies of the lowest tops. DFT tried 3 of the lowest paths, and a lower one may exist. Moves between sites and conformers are taken to be faster than the step. One calculator jumped between all these structures, which is the likely cause of any warning on its trajectory's energy.", "known_errors": ["Against 15 barriers of small molecules on Ru, Rh, Ir and NiAl, derived from measurements (three are those of functionals that match molecular beams, one of them RPBE), the mean absolute error was 0.41 eV (46% of the mean size) in rev-vdW-DF2, 0.50 (55%) in r²SCAN+rVV10, 0.35 (39%) in optB88-vdW and 0.16 (18%) in RPBE. On average rev-vdW-DF2 put the 7 from the gas 0.56 eV (77%) too low, the 5 splittings on the surface 0.29 eV (31%) too low and the 3 recombinations 0.28 eV (22%) too high. In rev-vdW-DF2, 29 differences between them of over 0.2 eV (0.87 on average) were 58% off, and 86% had the right sign. So rev-vdW-DF2 missed our pass mark (0.2 eV and 25%, with differences under 50% off and 85% right in sign). RPBE met it. Trends between faces are barely tested. No measured case had a halogen, a precursor or a large ligand, or was on Mo or a silicide.", "No measured case had B, Si, P, a bare cluster or a C–C scission, and the error in an energy of formation grows with each atom.", "A random 162 steps were searched again on PET-MAD alone, about three times as hard and from another seed. In rev-vdW-DF2 its top was over 0.1 eV lower (about 14% of a typical barrier) in 24, and that much higher in 11. Only 10 of the lower ones were converged saddles that lead to the products, and those were at most 0.5 eV lower.", "As a test of the program alone, VASP made r²SCAN+rVV10 single points on the same structures for 1099 steps of smaller fragments without spin. Its barriers differed from our DFT code's by a mean 0.004 eV (0.6% of their mean size), and by at most 0.03."], "outcome": "The top is a saddle that was converged on DFT's forces, with a negative curvature along its mode. DFT relaxations from its two sides gave the structures before and after it. Those could stop at 0.05 eV/Å, so either may be a shelf and no true minimum.", "top_above_the_reactants_eV": {"rev-vdW-DF2": 0.41, "r²SCAN+rVV10": 0.12, "optB88-vdW": 0.45, "RPBE": 0.86, "range": "0.74 eV, 161% of their mean size (0.33 eV without RPBE)"}, "reaction_energy_eV": {"rev-vdW-DF2": -1.1, "r²SCAN+rVV10": -1.38, "optB88-vdW": -1.07, "RPBE": -0.66, "range": "0.72 eV, 68% of their mean size (0.31 eV without RPBE)", "signs": "agree"}, "rates": {"about": "By transition-state theory, at kT/h over the highest in free energy of the top and the two sides, with no tunnelling, diffusion or count of equivalent paths. Where two fragments meet, a constant is per site, and is to be multiplied by both coverages. The adsorbate's atoms vibrate harmonically on a rigid slab, with imaginary modes and those under 50 cm⁻¹ raised to that, which understates the entropy of what is loosely bound.", "°C": [200, 300, 400], "forward": {"rev-vdW-DF2_zero_point_change_to_the_top_eV": -0.11, "rev-vdW-DF2_prefactor_over_the_top_at_300_°C_per_s": "1.8e+12", "log10_rate_constant_per_s": {"rev-vdW-DF2": [9.0, 9.6, 10.0], "r²SCAN+rVV10": [12.1, 12.1, 12.2], "optB88-vdW": [8.6, 9.2, 9.7], "RPBE": [4.1, 5.6, 6.6], "range": [8.0, 6.5, 5.6], "range_without_RPBE": [3.5, 2.9, 2.5]}}, "backward": {"rev-vdW-DF2_zero_point_change_to_the_top_eV": -0.01, "rev-vdW-DF2_prefactor_over_the_top_at_300_°C_per_s": "4.2e+12", "log10_rate_constant_per_s": {"rev-vdW-DF2": [-3.3, -0.5, 1.4], "r²SCAN+rVV10": [-3.2, -0.5, 1.5], "optB88-vdW": [-3.4, -0.6, 1.4], "RPBE": [-3.5, -0.7, 1.3], "range": [0.3, 0.2, 0.2], "range_without_RPBE": [0.2, 0.1, 0.1]}}}, "in_rev-vdW-DF2": {"apart": {"CNCO*": "C to 3 Co", "CN*": "C to 3 Co; N to 3 Co", "CO*": "C to 3 Co"}, "along_the_path": {"before": {"eV_against_the_top_on_the_structures_mesh": -0.16, "parting_N2–C3_Å": 1.41, "bonded": "C to 3 Co (×2); N to 1 Co; O to 1 Co"}, "top": {"eV_against_the_top_on_the_structures_mesh": 0.0, "parting_N2–C3_Å": 1.66, "bonded": "C to 3 Co (×2); N to 1 Co"}, "after": {"eV_against_the_top_on_the_structures_mesh": -1.48, "parting_N2–C3_Å": 3.94, "bonded": "C to 3 Co (×2); N to 3 Co"}}, "at_the_top": {"bonds_to_the_slab_Å": {"C1–Co(s)": [1.83, 2.02, 2.08], "N2–Co(s)": [2.29], "C3–Co(s)": [1.91, 2.13, 2.2]}, "own_bonds_Å": {"C1–N2": 1.25, "N2–C3": 1.66, "C3–O4": 1.23}, "bader_charge_e": -1.06, "bader_charges_e": {"C1": 0.29, "N2": -1.02, "C3": 0.74, "O4": -1.08}, "work_function_eV": {"clean": 5.21, "with_it": 5.61}, "d_band_centre_of_the_bonded_atoms_when_clean_eV": -1.39, "moment_of_the_cell_μB": {"clean": 106.89, "with_it": 105.12}, "largest_move_of_a_slab_atom_Å": 0.08, "wavenumbers_cm-1": "366i 114 136 179 236 269 284 373 429 563 1480 1569", "structure_Å": "C1 0.00 0.00 1.35; N2 -0.66 0.74 2.11; C3 -1.58 1.99 1.52; O4 -1.61 3.00 2.21; Co(s) -1.42 -0.72 0.01; Co(s) 1.09 -0.72 0.07; Co(s) -0.14 1.51 0.02; Co(s) -2.67 1.44 0.05; Co(s) -1.41 3.63 0.07"}}, "run_times": ["a search for a fragment's poses with the learned potential PET-MAD (68 atoms): 460 s on 16 vCPUs (Intel Xeon).", "a search for a step's saddles with the learned potential PET-MAD (68 atoms): 1,599 s on 16 vCPUs (AMD EPYC).", "rev-vdW-DF2 search for a saddle and its ends in our DFT code, with the learned potential PET-MAD choosing the steps, 2 runs (68 atoms): 862 to 1,338 s each on 16 vCPUs (AMD EPYC).", "rev-vdW-DF2 relaxation of a slab in our DFT code (64 atoms): 82 s on 16 vCPUs (Intel Xeon).", "rev-vdW-DF2 single point on a slab in our DFT code, with a search for lower electronic states, 3 runs (64 to 68 atoms): 138 to 294 s each on 16 vCPUs (AMD EPYC, Intel Xeon).", "r²SCAN+rVV10 single point on a slab in our DFT code, with a search for lower electronic states, 2 runs (64 to 68 atoms): 241 to 474 s each on 16 vCPUs (AMD EPYC).", "optB88-vdW single point on a slab in our DFT code, with a search for lower electronic states, 2 runs (64 to 68 atoms): 277 to 365 s each on 16 vCPUs (Intel Xeon).", "RPBE single point on a slab in our DFT code, with a search for lower electronic states, 2 runs (64 to 68 atoms): 124 to 170 s each on 16 vCPUs (AMD EPYC, Intel Xeon).", "searches for saddles and their ends with a learned potential, and not DFT (68 atoms): 37 s on one shared H100.", "rev-vdW-DF2 force constants of an adsorbate by finite differences in our DFT code (68 atoms): 659 s on 16 vCPUs (AMD EPYC)."]}